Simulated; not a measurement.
{"formula": "K3B6O10Cl", "space_group": "R3m", "property": "lattice thermal conductivity", "of": {"temperature_K": 600}, "method": {"name": "the phonons' Boltzmann equation with three-phonon, four-phonon and isotope scattering, and wave-like tunnelling between branches, on forces from r²SCAN", "program": "The DFT code, and phono3py 4.13, with our own scripts for the force constants, the four-phonon rates and the isotopes' scattering", "known_error": "In our test of r²SCAN near 300 K on 7 crystals with such strongly damped phonons, it was typically a factor of 1.4 from the measured value, and mostly too low. Our first tests had four-phonon rates from the quartic constants alone. With this record's method, on r²SCAN's or r²SCAN+rVV10's forces from the DFT code, 68 crystals' conductivities near 300 K lay a median of 12% above their measured values, and missed them by a factor of 1.3 on average. Most of those have no molecular ion."}, "notes": ["The conductivity is a mean over directions, for the perfect lattice as it is at 0 K, whether or not that survives to this temperature.", "The force constants were fitted to the forces in 70 randomly displaced supercells, with Born charges found by perturbation theory with r²SCAN.", "The strongest bonds set the cubic forces' share, which says little of a loosely held atom.", "The carriers' medians are weighted by the heat that each mode carries, and that of the free path needn't be the product of the other two. These medians follow whichever modes still carry the heat, so more scattering can raise them.", "Branches are counted from the lowest at each wavevector.", "The phonons' mesh has 375 wavevectors, and a listed mode's share of the heat is that of all its equivalent wavevectors together. The modes nearest Γ also stand for the longer waves that the mesh misses, so their shares, and those of the lowest frequencies, depend on the mesh. The four-phonon rates are sampled at random, so the lifetime and share of a mode that is scattered mostly that way can be far off.", "Tunnelling between branches is in the conductivity, and is left out of the shares of the heat and of the medians.", "An element's sites are numbered in the order in which the structure lists them.", "Wavevectors q are in the reciprocal axes of the conventional cell.", "The remaining notes are on the crystal's structure and ground state.", "The gap in r²SCAN is typically 20 to 30% too narrow, by our tests."], "caution": "Some of these results are doubtful; see the notes after them.", "structure": {"cell": {"a": 10.073, "c": 8.86}, "sites": [["K", "9b", 0.1538, 0.8462, 0], ["B", "9b", 0.1506, 0.8494, 0.5538], ["B", "9b", 0.246, 0.754, 0.3354], ["O", "3a", 0, 0, 0.6601], ["O", "9b", 0.2228, 0.7772, 0.4925], ["O", "18c", 0.0994, 0.4319, 0.257], ["Cl", "3a", 0, 0, 0.2098]], "relaxed_in": "r²SCAN", "starting_structure": "a measured one from the Crystallography Open Database"}, "values": {"conductivity_W_per_m_K": 1.4, "conductivity_by_axis_W_per_m_K": {"a": 1.4, "b": 1.4, "c": 1.3}, "isotopically_pure_conductivity_W_per_m_K": 1.4, "conductivity_in_100_nm_grains_W_per_m_K": 1.3, "conductivity_by_axis_within_one_100_nm_grain_W_per_m_K": {"a": 1.4, "b": 1.4, "c": 1.2}, "frequency_below_which_heat_is_carried_in_100_nm_grains_cm-1": {"50%": 144, "90%": 880}, "percent_of_heat_by_the_lowest_three_branches_in_100_nm_grains": 38, "lattice_thermal_diffusivity_mm2_per_s": 0.53, "isochoric_heat_capacity_MJ_per_m3_K": 2.6, "heat_carriers": {"median_free_path_nm": null, "median_speed_km_per_s": 2.4, "median_lifetime_ps": null, "percent_of_heat_capacity_that_carries_half_the_heat": null}, "frequency_below_which_heat_is_carried_cm-1": {"50%": 129, "90%": 875}, "percent_of_heat_by_frequency_cm-1": {"0 to 100": 47, "100 to 200": 11, "200 to 300": 4, "300 to 400": 6, "400 to 500": 8, "500 to 600": 7, "600 to 700": 5, "700 to 800": 1, "800 to 900": 3, "900 to 1000": 6, "over 1000": 2}, "percent_of_heat_by_branch": {"1": 20, "2": 14, "3": 7, "4": 3, "5": 1, "6": 1, "7 to 60": 53}, "modes_that_carry_the_most_heat": [{"branch": 1, "at": "q = (1/5, 0, 0)", "equivalent_wavevectors": 6, "frequency_cm-1": 29, "speed_km_per_s": 3.7, "lifetime_ps": null, "percent_of_heat": null}, {"branch": 2, "at": "q = (1/5, 0, 0)", "equivalent_wavevectors": 6, "frequency_cm-1": 34, "speed_km_per_s": 4.3, "lifetime_ps": null, "percent_of_heat": null}, {"branch": 2, "at": "q = (0, 0, 1/5)", "equivalent_wavevectors": 2, "frequency_cm-1": 31, "speed_km_per_s": 3.9, "lifetime_ps": null, "percent_of_heat": null}, {"branch": 1, "at": "q = (0, 0, 1/5)", "equivalent_wavevectors": 2, "frequency_cm-1": 31, "speed_km_per_s": 3.9, "lifetime_ps": null, "percent_of_heat": null}, {"branch": 3, "at": "q = (1/5, 0, 0)", "equivalent_wavevectors": 6, "frequency_cm-1": 53, "speed_km_per_s": 5.7, "lifetime_ps": null, "percent_of_heat": null}, {"branch": 1, "at": "q = (0, 1/5, 1/5)", "equivalent_wavevectors": 6, "frequency_cm-1": 34, "speed_km_per_s": 3.4, "lifetime_ps": null, "percent_of_heat": null}, {"branch": 3, "at": "q = (0, 0, 1/5)", "equivalent_wavevectors": 2, "frequency_cm-1": 38, "speed_km_per_s": 4.8, "lifetime_ps": null, "percent_of_heat": null}, {"branch": 2, "at": "q = (1/5, 0, 1/5)", "equivalent_wavevectors": 6, "frequency_cm-1": 34, "speed_km_per_s": 2.7, "lifetime_ps": null, "percent_of_heat": null}], "heat_capacity_weighted_anharmonic_linewidth_percent_of_frequency": 6.3, "that_linewidth_without_four_phonon_scattering_percent": 2.9, "cubic_forces_at_classical_thermal_displacements_percent_of_harmonic": 17, "four_phonon_percent_of_heat_carrying_phonons_scattering": 29, "tunnelling_percent_of_conductivity": 44}, "ground_state": {"method": "r²SCAN", "program": "dft", "energy_above_hull_meV_per_atom": 0, "magnetic_order": "none"}, "notes_on_the_results": {"notes": ["The isotopes' scattering is by Tamura's formula, with each atom's density of modes from our own sum over 16,666 wavevectors, in place of phono3py's widths.", "The four-phonon rates are our own sum of the golden rule. Beside the quartic constants, their amplitude has the cubic ones in second order, which cancel much of the quartic term where stiff bonds swing. Here four-phonon scattering still gives much of the mean linewidth. Small errors in the fitted constants can spoil that cancellation, so the linewidth may be too high, and the conductivity too low.", "Resonances, which the three-phonon rates already count, are subtracted from the four-phonon ones, and a rate that then falls below zero is set to zero.", "In a piezoelectric crystal single modes' lifetimes are sensitive to the dynamical quadrupoles, which are left out. So the listed modes have no lifetimes or shares of the heat, and only the speed is given for the carriers.", "The conductivity would be 40% higher without four-phonon scattering, and unchanged in the relaxation-time approximation.", "Our own correction for the longest sound waves, which phono3py's mesh samples poorly, gives 7% of the conductivity.", "The grains' walls are taken to scatter every phonon. The conductivity in grains includes 0.60 W/(m K) of tunnelling, which was calculated again with the walls' scattering added to the modes' widths. The values by axis within one grain include tunnelling.", "Tunnelling isn't calculated again for the mean values without four-phonon scattering and with one isotope of each element, but is held at 0.60 W/(m K).", "By the fitted force constants, the lowest optical mode at Γ is 64 cm⁻¹, with 69% of its kinetic energy on K, 16% on Cl and 10% on O; and the lowest mode of the waves that double the cell, at q = (1/2, 0, 1/2), is 56 cm⁻¹, with 44% of its kinetic energy on O (26% on O3 and 15% on O2), 35% on K and 15% on B. A mode can be low because its atoms are heavy, so these shares needn't show which atom is held most loosely.", "At 600 K its phonons are strongly damped. Heat then also shifts their frequencies, which is left out, and can change the value by a third or more.", "A separate calculation of its harmonic spectrum, by frozen waves, found no imaginary mode at its own wavevectors."]}, "run_times": {"this_property": ["Drawing of randomly displaced supercells: 2 s on 4 vCPUs (Intel Xeon).", "r²SCAN single point, 62 runs: from 7 s (80 atoms, 4 k-points) to 20 s (100 atoms, 2×2×2 k-mesh) on 16 vCPUs (AMD EPYC), summing to 10 min.", "r²SCAN single point, 12 runs: from 11 s to 18 s (both of those: 60 atoms, 4 k-points) on 4 vCPUs (AMD EPYC), summing to 2.8 min.", "r²SCAN DFPT permittivity and Born charges with their ground state (20 atoms, 54 k-points, further k-points of its own for the field's response): 10 s on 16 vCPUs (AMD EPYC).", "phono3py and our own script, phonon Boltzmann transport with three-phonon scattering and randomly sampled four-phonon processes, after a fit of force constants to given forces (20 atoms, 375 three-phonon q-points): 16 min on 16 vCPUs (AMD EPYC).", "Together these used 7.3 vCPU-hours."]}}